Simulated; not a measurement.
{"formula": "Cs2U3S8", "space_group": "C2/m", "property": "electric field gradients and quadrupole couplings", "method": {"name": "r²SCAN+rVV10", "program": "dft", "known_error": "In our tests on 74 crystals, none a known magnet or with a U, 83 quadrupole couplings lay typically 10% from the measured ones, but small ones can be far off, and in four salts with nearly degenerate d orbitals Fe's Mössbauer splittings were mostly 1.6 to 3 times too large."}, "notes": ["The gradients are for atoms at rest. Vzz is the tensor's principal value of largest size. A coupling is the size of eQVzz/h, for the isotope's tabulated quadrupole moment Q (Stone, IAEA, INDC(NDS)-0833, 2021). A site's number counts its element's sites in the structure's order.", "Spin–orbit coupling is left out, which can move the gradients at and beside U. In our tests it moved some heavy elements' by next to nothing, and Bi's in Bi₂Se₃ by over half.", "The gradients are those of the magnetic state, whose order, uneven filling of the orbitals or slight distortion can give a site a gradient or an asymmetry that the structure's symmetry forbids. Where it makes a site's atoms differ, the largest is given. An NQR line leaves out the hyperfine field of that order, which would split it.", "The remaining notes are on the crystal's structure and ground state.", "A partly filled 5f shell has several states in r²SCAN, and a calculation can end in one that is up to 0.1 eV per atom above the lowest, with another gap and another ranking of the magnetic orders.", "The ground state's moments on uranium are the spins alone, without the orbital moments that spin–orbit coupling brings. The real moments on uranium, and their order, may be quite different, or they may vanish.", "r²SCAN puts the filled 5f levels of uranium too high and the empty ones too low, so the real gap may be much wider than r²SCAN's.", "The ground state's two gaps alone don't show whether spin–orbit coupling has inverted the bands.", "r²SCAN+rVV10 can choose the wrong magnetic order, or give one to a crystal that really has none."], "caution": "Some of these results are doubtful; see the notes after them.", "structure": {"cell": {"a": 16.423, "b": 8.114, "c": 6.945, "beta": 107.65}, "sites": [["Cs", "4i", 0.2681, 0, 0.8327], ["U", "2a", 0, 0, 0], ["U", "4h", 0, 0.2588, 0.5], ["S", "4i", 0.0888, 0, 0.3939], ["S", "4i", 0.4008, 0, 0.5322], ["S", "8j", 0.0876, 0.2234, 0.8844]], "relaxed_in": "r²SCAN+rVV10", "starting_structure": "a calculated one from the Open Quantum Materials Database"}, "values": {"sites": {"Cs": {"Vzz_1e21_V_per_m2": -7.79, "asymmetry": 0.24, "isotope": "133Cs", "quadrupole_coupling_size_MHz": 0.646, "highest_NQR_line_MHz": 0.138}, "U1": {"Vzz_1e21_V_per_m2": null}, "U2": {"Vzz_1e21_V_per_m2": null}, "S1": {"Vzz_1e21_V_per_m2": 0.8, "asymmetry": 0.95, "Vzz_axis": "along b", "isotope": "33S", "quadrupole_coupling_size_MHz": 1.34, "highest_NQR_line_MHz": 0.763}, "S2": {"Vzz_1e21_V_per_m2": -0.69, "asymmetry": 0.95, "Vzz_axis": "at 51° to its shortest bond (to U)", "isotope": "33S", "quadrupole_coupling_size_MHz": 1.16, "highest_NQR_line_MHz": 0.663}, "S3": {"Vzz_1e21_V_per_m2": -1.21, "asymmetry": 0.31, "Vzz_axis": "at 78° to its shortest bond (to U)", "isotope": "33S", "quadrupole_coupling_size_MHz": 2.03, "highest_NQR_line_MHz": 1.03}}}, "ground_state": {"method": "r²SCAN+rVV10", "program": "dft", "energy_above_hull_meV_per_atom": 38, "magnetic_order": "ferrimagnetic"}, "notes_on_the_results": {"notes": ["In 10²¹ V/m², Vzz comes out as +28.7 (asymmetry 0.56) at U1 and −11.3 (asymmetry 0.81) at U2. That isn't given as a value, since the f shell may be partly filled, and this calculation can't be relied on for which of its orbitals are filled.", "By Löwdin's projections, S1's p orbital along the axis of Vzz holds 1.49 electrons, and the two across it 1.50 each on average; S2's p orbital along the axis of Vzz holds 1.49 electrons, and the two across it 1.50 each on average; S3's p orbital along the axis of Vzz holds 1.54 electrons, and the two across it 1.47 each on average. These counts move charge from anions to cations, so they compare only between sites with like neighbours, and to about 0.03 electron. In our tests an imbalance of under 0.2 electron followed the gradient poorly.", "Where the asymmetry is near 1, Vzz's sign and axis say little.", "The remaining notes are on the crystal's structure and ground state.", "Against the structure on which the magnetic orders were first compared, the lowest one's relaxation shifts atoms by up to 0.06 Å."]}, "run_times": {"this_property": ["r²SCAN+rVV10 single point with electric field gradients (13 atoms, 84 k-points, spin-polarised): 2.4 min on 16 vCPUs (Intel Xeon).", "r²SCAN+rVV10 single point (13 atoms, 84 k-points, spin-polarised): 2.2 min on 16 vCPUs (Intel Xeon).", "Together these used 73 vCPU-minutes."]}}